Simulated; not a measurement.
{"formula": "CaGa2P2", "space_group": "P6_3/mmc", "property": "band gap", "method": {"name": "HSE06, without phonons or spin–orbit coupling, but for the values that name the coupling", "program": "dft"}, "structure": {"cell": {"a": 3.839, "c": 16.397}, "sites": [["Ca", "2a", 0, 0, 0], ["Ga", "4f", "1/3", "2/3", 0.1754], ["P", "4f", "1/3", "2/3", 0.6154]], "relaxed_in": "r²SCAN", "starting_structure": "a calculated one from the Materials Project"}, "values": {"band_gap_eV": 0.76, "gap_type": "indirect", "valence_top_at": "Γ", "conduction_bottom_at": "M", "least_direct_gap_eV": 1.58, "least_direct_gap_at": "Γ", "band_gap_with_spin_orbit_eV": 0.76}, "ground_state": {"method": "r²SCAN", "program": "dft", "energy_above_hull_meV_per_atom": 0, "band_gap_eV": 0.46, "magnetic_order": "none"}, "notes_on_the_results": {"notes": ["Spin–orbit coupling doesn't change the gap in r²SCAN on this structure, and so is taken not to change HSE06's."], "on_the_method": {"known_error": "In our tests on 27 semiconductors to which it gave under 1 eV, HSE06 missed the measured gap by 0.2 eV on average."}}, "run_times": {"this_property": ["HSE06 single point with band energies (10 atoms, 98 k-points, bands at 1 k-point): 26 s on 16 vCPUs (AMD EPYC).", "r²SCAN+SOC single point with band energies (10 atoms, 98 k-points, with a search for the band edges): 57 s on 16 vCPUs (AMD EPYC).", "Together these used 22 vCPU-minutes.", "Of these, the runs added for a study of the band edges with spin–orbit coupling used 15 vCPU-minutes."]}}